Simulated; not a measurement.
{"formula": "CeNi2As2", "space_group": "P4/nmm", "property": "orbital make-up of the electronic states", "method": {"name": "r²SCAN, with Löwdin's projections of the states", "program": "our DFT code", "known_error": "In our tests on 61 crystals, our DFT code and VASP agreed within 0.05 eV on a centre and 1 point on a share nine times in ten, but another choice of orbitals often changes a share by 10 to 60% of itself, and typically moves a centre by 0.1 eV, or by 0.3 for an early metal's d and 0.7 for a metal's p."}, "notes": ["Our DFT code projects the states on free atoms' orbitals, made orthogonal by Löwdin's method, and our own script averages over energy, so counts and shares are approximate.", "A shell's centre is the mean energy of the middle 80% of its filled states, over all its element's atoms, and its marks are the means around their 10% and 90% points. Its count includes its share of the bonds, so a formally empty shell has one too.", "Energies are from the Fermi level, and states are counted down to −12 eV, or −17 for Ce 5d, As 4s and As 4p. A shell may have gaps between its marks, so its centre is a mean and needn't be a level. Weight in a distant band can pull a mark far out, and the centre too.", "Densities of states are of both spins, and are converged to about 5%, except beside narrow peaks and in dips. Those at the Fermi level are averaged over about 0.1 eV, so beside a steep edge they take in its tail.", "The rest of the states lies in shells that aren't named, such as most elements' outer s, or in no orbital, as between the atoms. Most metals' empty p shells aren't projected on, so their neighbours' counts and shares take in part of that weight.", "The d shell of Ce is wide enough to take in part of the neighbours' states, so its weight in the filled states and at the Fermi level can be too high.", "These states are calculated without spin–orbit coupling, which would split Ce 4f.", "The remaining notes are on the crystal's structure and ground state.", "r²SCAN leaves the 4f electron of trivalent Ce at the Fermi level, which can make an insulator a metal. A partly filled 4f shell has several states in r²SCAN, and a calculation can end in one that is up to 0.1 eV per atom above the lowest.", "r²SCAN can give a metal moments that are too large, or that the real one lacks, and can choose the wrong order."], "caution": "The crystal's structure or ground state is in some doubt; see the notes after the results.", "values": {"filled_shells": {"Ce 5d": {"electrons_per_atom": 2.4, "centre_eV": null, "lower_mark_eV": null, "upper_mark_eV": -0.6}, "Ce 4f": {"electrons_per_atom": 1.2, "centre_eV": -0.48, "lower_mark_eV": -2.4, "upper_mark_eV": -0.1}, "Ni 3d": {"electrons_per_atom": 8.9, "centre_eV": -2.15, "lower_mark_eV": -4.0, "upper_mark_eV": -0.9}, "As 4s": {"electrons_per_atom": 1.6, "centre_eV": -11.79, "lower_mark_eV": -13.1, "upper_mark_eV": -7.0}, "As 4p": {"electrons_per_atom": 3.6, "centre_eV": -4.19, "lower_mark_eV": -6.3, "upper_mark_eV": -1.3}}, "states_at_the_fermi_level_per_eV_per_atom": 0.63, "mean_states_per_eV_per_atom_in_ranges_from_the_fermi_level": {"−1.5 to 0 eV": 0.86, "−0.3 to 0 eV": 0.85, "0 to 0.3 eV": 0.49, "0 to 1.5 eV": 1.4}, "shares_at_the_fermi_level_percent": {"Ce 4f": 44, "Ni 3d": 28, "As 4p": 14, "Ce 5d": 9, "As 4s": 1, "the rest": 3}, "states_at_the_fermi_level_per_eV_per_atom_of_its_element": {"Ce 5d": 0.28, "Ce 4f": 1.39, "Ni 3d": 0.44, "As 4s": 0.022, "As 4p": 0.22}}, "structure": {"origin_choice": 2, "cell": {"a": 4.221, "c": 9.289}, "sites": [["Ce", "2c", 0.25, 0.25, 0.2459], ["Ni", "2a", 0.75, 0.25, 0], ["Ni", "2c", 0.25, 0.25, 0.6151], ["As", "2b", 0.75, 0.25, 0.5], ["As", "2c", 0.25, 0.25, 0.8709]], "relaxed_in": "r²SCAN", "starting_structure": "a calculated one from the Materials Project"}, "ground_state": {"method": "r²SCAN", "program": "our DFT code", "energy_above_hull_meV_per_atom": 0, "magnetic_order": "antiferromagnetic"}, "notes_on_the_results": {"notes": ["Part of Ce 5d lies far down, among the s bands, which pull its lower mark down to −9.8 eV, and can pull its centre too, which comes out at −3.28 eV, so neither is given as a value.", "Within 1.5 eV of the Fermi level the density of states, per eV and atom and averaged over about 0.1 eV, is highest (4.39) at +1.45 eV. Within 1.5 eV of the Fermi level it is lowest (0.43) at +0.30 eV.", "The remaining notes are on the crystal's structure and ground state.", "One compound that might be among its lowest competing phases, Ce₆Ni₂₀As₁₃ (from the Materials Project, space group P-6, with 39 atoms in its primitive cell), went uncalculated, so the energy above the hull may be too low.", "Learned potentials relaxed some other structures of this formula and put them higher, and DFT didn't calculate them, so one may still be lower.", "In its magnetic order, a distortion strains the crystal by up to 0.6% and shifts atoms by up to 0.03 Å, which is averaged out in the structure that is given."]}, "run_times": {"this_property": ["Our DFT code, r²SCAN single point with density of states (20 atoms, 180 k-points, 896-point k-mesh for the density of states, spin-polarised): 8.0 min on 16 vCPUs (AMD EPYC)."]}}